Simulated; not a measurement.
{"formula": "SiO2", "space_group": "P2/c", "property": "band gap under pressure", "method": {"name": "r²SCAN, from cells of slightly less and more volume with the shape and atoms relaxed, at 0 K", "program": "dft", "known_error": "In our tests of r²SCAN on nine mostly stiff crystals without moments, the gap's dE/d ln V was on average 1.0 eV from the measured one and its dE/dP 7 meV per GPa, though a soft crystal's error per GPa can be many times that."}, "notes": ["The remaining notes are on the crystal's structure and ground state.", "The gap in r²SCAN is typically 20 to 30% too narrow, by our tests."], "caution": "Some of these results are doubtful; see the notes after them.", "structure": {"cell": {"a": 7.399, "b": 8.769, "c": 17.289, "beta": 114.19}, "sites": [["Si", "2e", 0, 0.4953, 0.25], ["Si", "4g", 0.0656, 0.1747, 0.0089], ["Si", "4g", 0.2715, 0.3449, 0.92], ["Si", "4g", 0.2898, 0.3501, 0.1793], ["Si", "4g", 0.31, 0.3973, 0.5561], ["O", "2a", 0, 0, 0], ["O", "2f", 0.5, 0.2911, 0.25], ["O", "4g", 0.1281, 0.3908, 0.8251], ["O", "4g", 0.1286, 0.2807, 0.5291], ["O", "4g", 0.1397, 0.385, 0.2234], ["O", "4g", 0.1926, 0.1981, 0.9528], ["O", "4g", 0.1968, 0.2205, 0.107], ["O", "4g", 0.2762, 0.4886, 0.9788], ["O", "4g", 0.3259, 0.4934, 0.6381], ["O", "4g", 0.4875, 0.3049, 0.9235]], "relaxed_in": "r²SCAN", "starting_structure": "a calculated one from the Materials Project"}, "values": {"gap_slope_with_pressure_meV_per_GPa": null, "gap_slope_with_log_volume_eV": null, "least_direct_gap_slope_with_log_volume_eV": null, "hydrostatic_bulk_modulus_GPa": null}, "ground_state": {"method": "r²SCAN", "program": "dft", "energy_above_hull_meV_per_atom": 28, "band_gap_eV": 6.51, "magnetic_order": "none"}, "notes_on_the_results": {"notes": ["Under pressure the structure rearranges, with atoms moving by up to 0.16 Å, so the numbers that follow may be far off, and don't count as results. With 2% less and more volume (steps of 0.02 in ln V), and the shape and atoms relaxed, the pressure changes by +0.61 and −1.11 GPa, which is a bulk modulus of 43.0 GPa. Each 1% of volume changes a by 0.18%, b by 0.47% and c by 0.42%, and the angles too. The r²SCAN gap changes by +75 meV when squeezed and by −54 meV when stretched. Those make no single slope. The squeezed side alone gives a dE/d ln V of −3.76 eV and the stretched side −2.69, and neither counts as a result. The least direct gap changes by +69 meV when squeezed and by −49 meV when stretched. Those make no single slope. The squeezed side alone gives a dE/d ln V of −3.43 eV and the stretched side −2.47, and neither counts as a result.", "Its elastic constants didn't settle whether the structure is mechanically stable, and these results are for it with its symmetry kept.", "The remaining notes are on the crystal's structure and ground state.", "The crystal lies 28 meV per atom above another structure of this formula, a measured one (COD 9005017) in space group P3_221."]}, "run_times": {"this_property": ["r²SCAN relaxation in a fixed cell, 9 runs (54 atoms, 48 k-points): from 60 s to 4.0 min (both of those: 7 steps) on 16 vCPUs, summing to 21 min.", "r²SCAN single point with band energies, 3 runs (54 atoms, 12 k-points, bands at 35 k-points): 43 to 55 s each on 16 vCPUs (Intel Xeon), summing to 2.4 min.", "Together these used 6.2 vCPU-hours."]}}